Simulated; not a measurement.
{"formula": "Sc12Ni6Ga", "space_group": "Im-3", "property": "orbital make-up of the electronic states", "method": {"name": "r²SCAN, with Löwdin's projections of the states", "program": "our DFT code", "known_error": "In our tests on 61 crystals, our DFT code and VASP agreed within 0.05 eV on a centre and 1 point on a share nine times in ten, but another choice of orbitals often changes a share by 10 to 60% of itself, and typically moves a centre by 0.1 eV, or by 0.3 for an early metal's d and 0.7 for a metal's p."}, "notes": ["Our DFT code projects the states on free atoms' orbitals, made orthogonal by Löwdin's method, and our own script averages over energy, so counts and shares are approximate.", "A shell's centre is the mean energy of the middle 80% of its filled states, over all its element's atoms, and its marks are the means around their 10% and 90% points. Its count includes its share of the bonds, so a formally empty shell has one too.", "Energies are from the Fermi level, and states are counted down to −12 eV, or −17 for Sc 3d, Ga 4s and Ga 4p. A shell may have gaps between its marks, so its centre is a mean and needn't be a level. Weight in a distant band can pull a mark far out, and the centre too.", "Densities of states are of both spins, and are converged to about 5%, except beside narrow peaks and in dips. Those at the Fermi level are averaged over about 0.1 eV, so beside a steep edge they take in its tail.", "The rest of the states lies in shells that aren't named, such as most elements' outer s, or in no orbital, as between the atoms. Most metals' empty p shells aren't projected on, so their neighbours' counts and shares take in part of that weight.", "The d shell of Sc is wide enough to take in part of the neighbours' states, so its weight in the filled states and at the Fermi level can be too high."], "caution": "The crystal's structure or ground state is in some doubt; see the notes after the results.", "structure": {"cell": {"a": 8.952}, "sites": [["Sc", "24g", 0, 0.1883, 0.2954], ["Ni", "12e", 0.13, 0, 0.5], ["Ga", "2a", 0, 0, 0]], "relaxed_in": "r²SCAN", "starting_structure": "a calculated one from the Alexandria database"}, "values": {"filled_shells": {"Sc 3d": {"electrons_per_atom": 1.9, "centre_eV": -1.5, "lower_mark_eV": -3.3, "upper_mark_eV": -0.2}, "Ni 3d": {"electrons_per_atom": 8.9, "centre_eV": -2.26, "lower_mark_eV": -3.1, "upper_mark_eV": -1.3}, "Ga 4s": {"electrons_per_atom": 1.3, "centre_eV": -6.21, "lower_mark_eV": -6.9, "upper_mark_eV": -3.7}, "Ga 4p": {"electrons_per_atom": 3.1, "centre_eV": -1.71, "lower_mark_eV": -3.5, "upper_mark_eV": -0.5}}, "states_at_the_fermi_level_per_eV_per_atom": 0.88, "mean_states_per_eV_per_atom_in_ranges_from_the_fermi_level": {"−1.5 to 0 eV": 0.81, "−0.3 to 0 eV": 1.01, "0 to 0.3 eV": 0.77, "0 to 1.5 eV": 1.07}, "shares_at_the_fermi_level_percent": {"Sc 3d": 65, "Ni 3d": 13, "Ga 4p": 2, "the rest": 20}, "states_at_the_fermi_level_per_eV_per_atom_of_its_element": {"Sc 3d": 0.9, "Ni 3d": 0.37, "Ga 4s": 0.008, "Ga 4p": 0.35}}, "ground_state": {"method": "r²SCAN", "program": "our DFT code", "energy_above_hull_meV_per_atom": 23, "magnetic_order": "ferromagnetic", "kind_of_order_is_decided_in_this_method": false}, "notes_on_the_results": {"notes": ["Within 1.5 eV of the Fermi level the density of states, per eV and atom and averaged over about 0.1 eV, is highest (1.72) at +1.00 eV. Within 1.5 eV of the Fermi level it is lowest (0.26) at +0.35 eV.", "The remaining notes are on the crystal's structure and ground state.", "The magnetic order is undecided, since the lowest states are too close to rank with confidence. DFT often gives a metal weak moments that the real one lacks, so this one's may not be real."]}, "run_times": {"this_property": ["Our DFT code, r²SCAN single point with density of states (19 atoms, 6×6×6 k-mesh, 11×11×11 k-mesh for the density of states, spin-polarised): 72 s on 16 vCPUs (AMD EPYC)."]}}